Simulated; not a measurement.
{"formula": "Ba3MgGe2", "space_group": "Ibam", "property": "Seebeck coefficient against doping and temperature", "of": {"carriers": "electrons"}, "method": {"name": "Boltzmann equation at a constant relaxation time, on HSE06's bands with spin–orbit coupling, as our own script fitted them to its levels and r²SCAN's", "program": "The DFT code and BoltzTraP2 26.3.1", "known_error": "In our tests on 16 doped crystals with gaps under 1 eV in r²SCAN, it missed 66 measured coefficients by 20 μV/K in the median, and nine in ten by under 70."}, "notes": ["BoltzTraP2 interpolated the bands from 162 k-points that symmetry leaves distinct, and misses further points near the edges by about 3 meV.", "The undoped values hang on the gap, and the coefficient above all on the assumption that electrons and holes have the same relaxation time. At 300 K they hold only for a perfect crystal, since a real one's defects can outnumber so few carriers.", "Each mass is that of one parabolic band with as many electrons and the same conductivity or Seebeck coefficient. Those are of the electrons alone, and count the undoped crystal's own among them.", "The values without an axis are for grains of all orientations side by side.", "While one sign of carrier conducts, the coefficient depends on how the relaxation time changes with energy, and not on its length. The second set of values has scattering in proportion to the density of states, which in doped crystals missed measurements by more, nearly always falling short, and sometimes had the wrong sign.", "Doping only moves the Fermi level in the static crystal's bands, which is crude at 10²¹ per cm³. Phonon drag and polarons are left out, and whether the crystal can be so doped or so heated isn't calculated."], "caution": "The crystal's structure or ground state is in some doubt; see the notes after the results.", "structure": {"cell": {"a": 7.838, "b": 15.394, "c": 7.002}, "sites": [["Ba", "4a", 0, 0, 0.25], ["Ba", "8j", 0.1869, 0.3193, 0], ["Mg", "4b", 0.5, 0, 0.25], ["Ge", "8j", 0.2081, 0.6077, 0]], "relaxed_in": "r²SCAN", "starting_structure": "a calculated one from the Alexandria database"}, "values": {"net_doping_per_cm3": [1e+18, 1e+19, 1e+20, 1e+21], "seebeck_coefficient_microvolt_per_K": {"300 K": [-364, -180, -70, -56], "600 K": [-355, -289, -147, -90], "900 K": [-159, -265, -219, -115]}, "seebeck_coefficient_with_scattering_by_density_of_states_microvolt_per_K": {"300 K": [-304, -125, -17, 8], "600 K": [-361, -205, -48, 27], "900 K": [-259, -234, -95, 17]}, "seebeck_coefficient_by_axis_microvolt_per_K": {"a": {"300 K": [-365, -180, -69, -52], "600 K": [-377, -288, -145, -84], "900 K": [-208, -285, -215, -107]}, "b": {"300 K": [-373, -190, -89, -72], "600 K": [-348, -320, -180, -108], "900 K": [-167, -292, -255, -130]}, "c": {"300 K": [-362, -177, -64, -52], "600 K": [-332, -281, -138, -87], "900 K": [-106, -234, -210, -115]}}, "conductivity_over_relaxation_time_1e18_per_ohm_m_s": {"300 K": [0.084, 0.8, 6.2, 33], "600 K": [0.098, 0.67, 5.5, 31], "900 K": [0.53, 0.77, 4.5, 28]}, "conductivity_over_relaxation_time_by_axis_1e18_per_ohm_m_s": {"a": {"300 K": [0.12, 1.1, 8.6, 44], "600 K": [0.13, 0.93, 7.6, 41], "900 K": [0.69, 1.0, 6.1, 36]}, "b": {"300 K": [0.026, 0.25, 2.4, 19], "600 K": [0.036, 0.24, 2.3, 18], "900 K": [0.24, 0.34, 2.1, 17]}, "c": {"300 K": [0.11, 1.0, 7.5, 36], "600 K": [0.12, 0.83, 6.5, 33], "900 K": [0.68, 0.94, 5.2, 30]}}, "undoped_seebeck_coefficient_microvolt_per_K": {"300 K": -286, "600 K": -180, "900 K": -138}, "undoped_seebeck_coefficient_with_scattering_by_density_of_states_microvolt_per_K": {"300 K": -640, "600 K": -383, "900 K": -260}, "undoped_seebeck_coefficient_by_axis_microvolt_per_K": {"a": {"300 K": -368, "600 K": -242, "900 K": -191}, "b": {"300 K": -106, "600 K": -117, "900 K": -144}, "c": {"300 K": -252, "600 K": -136, "900 K": -83}}, "undoped_conductivity_over_relaxation_time_1e18_per_ohm_m_s": {"300 K": 0.0002, "600 K": 0.061, "900 K": 0.52}, "undoped_conductivity_over_relaxation_time_by_axis_1e18_per_ohm_m_s": {"a": {"300 K": 0.00026, "600 K": 0.08, "900 K": 0.66}, "b": {"300 K": 7.1e-05, "600 K": 0.024, "900 K": 0.23}, "c": {"300 K": 0.00026, "600 K": 0.08, "900 K": 0.66}}, "undoped_carriers_of_each_sign_per_cm3": {"300 K": 1600000000000000.0, "600 K": 6.5e+17, "900 K": 7.3e+18}, "fermi_level_above_the_conduction_band_bottom_eV": {"300 K": [-0.04, 0.03, 0.17, 0.38], "600 K": [-0.14, -0.03, 0.13, 0.36], "900 K": [-0.15, -0.1, 0.07, 0.33]}, "conductivity_mass_in_electron_masses": {"300 K": [0.34, 0.35, 0.46, 0.86], "600 K": [0.41, 0.42, 0.51, 0.91], "900 K": [0.55, 0.56, 0.64, 1.0]}, "seebeck_mass_in_electron_masses": {"300 K": [0.37, 0.37, 0.51, 1.9], "600 K": [0.46, 0.47, 0.64, 1.6], "900 K": [0.68, 0.69, 0.83, 1.4]}, "highest_power_factor_over_relaxation_time_1e10_W_per_m_K2_s": {"300 K": 10, "600 K": 25, "900 K": 37}, "doping_at_that_power_factor_per_cm3": {"300 K": 1e+21, "600 K": 1e+21, "900 K": 9e+20}, "seebeck_coefficient_at_that_power_factor_microvolt_per_K": {"300 K": -56, "600 K": -90, "900 K": -122}, "with_a_coefficient_of_at_least_100_microvolt_per_K": {"highest_power_factor_over_relaxation_time_1e10_W_per_m_K2_s": {"300 K": 2.8, "600 K": 24}, "doping_at_that_power_factor_per_cm3": {"300 K": 2e+19, "600 K": 7e+20}, "seebeck_coefficient_at_that_power_factor_microvolt_per_K": {"300 K": -123, "600 K": -100}}, "gap_of_these_bands_eV": 0.46}, "ground_state": {"method": "r²SCAN", "program": "dft", "energy_above_hull_meV_per_atom": 74, "magnetic_order": "none"}, "notes_on_the_results": {"notes": ["The bands are r²SCAN's, corrected by a fit to HSE06's own levels at 48 k-points. Near the edges the fit misses a point that is left out of it by about 6 meV, on average.", "The bands have a gap of 0.46 eV, against a gap of 0.27 eV in r²SCAN with spin–orbit coupling.", "Within 0.3 eV of their bottom, the conduction bands have minima at Γ (one valley), at Γ (one valley, 0.14 eV higher) and at a point near k = (0.18, 1, 0.02) (2 valleys, 0.28 eV higher). Here k is in the reciprocal axes of the conventional cell. Valleys with a barrier of under 15 meV between them count as one.", "The undoped crystal's own electrons and holes change the coefficient by 10 μV/K or more up to 10¹⁸ per cm³ at 600 K and up to 10¹⁹ at 900 K, and the second set's often at heavier doping and lower temperature too. Those values hang on the gap, and on giving electrons and holes the same relaxation time.", "The highest power factor is sought among the dopings of 10¹⁷ to 10²¹ per cm³ that give the coefficient the carriers' own sign, and leave the Fermi level within 0.5 eV of the gap. At 300 and 600 K it is still rising at one of those limits. At 300 and 600 K its coefficient is under 100 μV/K in size, so the carriers' own conduction of heat would leave a poor thermoelectric.", "The remaining notes are on the crystal's structure and ground state.", "In r²SCAN, a gap as narrow as this crystal's is often half the real one, or less."]}, "run_times": {"this_property": ["r²SCAN+SOC single point with band energies, 6 runs (12 atoms, 48 k-points): from 16 s (bands at 6 k-points) to 2.7 min (bands at 60 k-points) on 16 vCPUs (Intel Xeon), summing to 6.2 min.", "Gaussian-process model of a hybrid's correction to the bands, 4 runs: 1 s each on 4 vCPUs (AMD EPYC), summing to 4 s.", "HSE06+SOC single point with band energies, 4 runs (12 atoms, 16 k-points, light settings): from 53 s (bands at 9 k-points) to 92 s (bands at 12 k-points) on 32 vCPUs, summing to 5.1 min.", "BoltzTraP2, band interpolation and Boltzmann transport (12 atoms, 14 bands, 162 irreducible k-points): 3 s on 4 vCPUs (AMD EPYC).", "BoltzTraP2, band interpolation and search for valleys (12 atoms, 14 bands, 162 irreducible k-points): 2 s on 4 vCPUs (AMD EPYC).", "Together these used 4.4 vCPU-hours."]}}